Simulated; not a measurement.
{"formula": "SrMg4Au2", "space_group": "P4_2/mnm", "property": "orbital make-up of the electronic states", "method": {"name": "r²SCAN, with Löwdin's projections of the states", "program": "our DFT code", "known_error": "In our tests on 61 crystals, our DFT code and VASP agreed within 0.05 eV on a centre and 1 point on a share nine times in ten, but another choice of orbitals often changes a share by 10 to 60% of itself, and typically moves a centre by 0.1 eV, or by 0.3 for an early metal's d and 0.7 for a metal's p."}, "notes": ["Our DFT code projects the states on free atoms' orbitals, made orthogonal by Löwdin's method, and our own script averages over energy, so counts and shares are approximate.", "A shell's centre is the mean energy of the middle 80% of its filled states, over all its element's atoms, and its marks are the means around their 10% and 90% points. Its count includes its share of the bonds, so a formally empty shell has one too.", "Energies are from the Fermi level, and states are counted down to −12 eV. A shell may have gaps between its marks, so its centre is a mean and needn't be a level. Weight in a distant band can pull a mark far out, and the centre too.", "Densities of states are of both spins, and are converged to about 5%, except beside narrow peaks and in dips. Those at the Fermi level are averaged over about 0.1 eV, so beside a steep edge they take in its tail.", "The empty d shell of Sr is projected on for the shares, and not for the counts.", "The d shell of Sr is wide enough to take in part of the neighbours' states, so its weight at the Fermi level can be too high.", "These states are calculated without spin–orbit coupling, which would split Au 5d."], "caution": "Some of these results are doubtful; see the notes after them.", "structure": {"cell": {"a": 8.471, "c": 4.459}, "sites": [["Sr", "2a", 0, 0, 0], ["Mg", "8i", 0.1614, 0.5879, 0], ["Au", "4f", 0.2798, 0.2798, 0]], "relaxed_in": "r²SCAN", "starting_structure": "a calculated one from the Alexandria database"}, "values": {"filled_shells": {"Au 5d": {"electrons_per_atom": 9.8, "centre_eV": -5.01, "lower_mark_eV": -5.4, "upper_mark_eV": -4.7}}, "states_at_the_fermi_level_per_eV_per_atom": 0.39, "mean_states_per_eV_per_atom_in_ranges_from_the_fermi_level": {"−1.5 to 0 eV": 0.36, "−0.3 to 0 eV": 0.34, "0 to 0.3 eV": 0.41, "0 to 1.5 eV": 0.44}, "shares_at_the_fermi_level_percent": {"Sr 4d": 26, "Au 5d": 3, "the rest": 71}, "states_at_the_fermi_level_per_eV_per_atom_of_its_element": {"Sr 4d": 0.7, "Au 5d": 0.039}}, "ground_state": {"method": "r²SCAN", "program": "our DFT code", "energy_above_hull_meV_per_atom": 0, "magnetic_order": "none"}, "notes_on_the_results": {"notes": ["Within 1.5 eV of the Fermi level the density of states, per eV and atom and averaged over about 0.1 eV, is highest (0.61) at +0.60 eV. Within 1.5 eV of the Fermi level it is lowest (0.28) at −1.15 eV.", "The rest of the states lies in shells that aren't named, such as most elements' outer s, or in no orbital, as between the atoms. At the Fermi level it is so large that the named shells are a poor description. Most metals' empty p shells aren't projected on, so their neighbours' counts and shares take in part of that weight."]}, "run_times": {"this_property": ["Our DFT code, r²SCAN single point with density of states, 2 runs (14 atoms, 200 k-points, 960-point k-mesh for the density of states): 28 s each on 16 vCPUs (AMD EPYC).", "Of these, the runs added for the analysis of the shells (methods run: r²SCAN) used 7.5 vCPU-minutes.", "Of these, the runs added for the analysis of the Fermi level (methods run: r²SCAN) used 7.5 vCPU-minutes.", "A calculation may also rest on runs that weren't added for it."]}}